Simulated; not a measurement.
{"formula": "P2S7", "space_group": "P2_1/c", "property": "point defect", "of": {"defect": "P vacancy", "site": ["P", "4e", 0.3432, 0.7059, 0.8197]}, "method": {"name": "r²SCAN+rVV10 supercell at one k-point, searched from several starting structures in PBEsol, corrected for its size, and set against HSE06's band edges", "program": "VASP 6.6.1, with our DFT code for the band edges and the permittivity, and pydefect 0.10.1 for the correction"}, "notes": ["Charges from +3 to −1 were calculated, in a supercell of 72 atoms whose images lie 12.6 Å apart. There, at one mean-value k-point, away from Γ, VASP relaxed 15 defect structures with PBEsol, and then, with r²SCAN+rVV10, the best at each charge that the defect held. A relaxation stops, often at its first step in the second functional, once it is predicted to gain under 4 meV more in the first or 8 meV in the second, and that gain is counted. One that runs out of steps may have up to 50 meV left. The size correction (after Kumagai and Oba) uses a static permittivity of 4.6 to 6.9 by axis. Of two sites it is on the one that is lowest at a charge of +1, by 0.00 eV in PBEsol. Its other charges were started only there, and on another site its levels may differ.", "The remaining notes are on the crystal's structure and ground state.", "The gap in r²SCAN+rVV10 is typically 20 to 30% too narrow, by our tests."], "caution": "Some of these results are doubtful; see the notes after them.", "values": {"host_band_gap_eV": 2.96, "stable_charges": [1, 0, -1], "transition_levels": [{"charges": "+1/0", "above_valence_band_eV": 1.26, "below_conduction_band_eV": 1.71}, {"charges": "0/-1", "above_valence_band_eV": 1.53, "below_conduction_band_eV": 1.43}], "formation_energy_with_fermi_level_at_valence_band_top_eV": {"+1": 0.02, "0": 1.28, "-1": 2.81}, "formation_energy_with_fermi_level_in_mid_gap_eV": 1.28, "growth_for_these_energies": {"favours_the_defect": "most", "chemical_potentials_from_elements_at_0_K_eV": {"P": -0.78}, "in_equilibrium_with": ["elemental S"]}, "opposite_growth": {"chemical_potentials_from_elements_at_0_K_eV": {"P": -0.62}, "in_equilibrium_with": ["solid P₄S₁₀ from the Materials Project"], "adds_to_formation_energy_eV": 0.15}, "unpaired_electrons": {"+1": 0, "0": 1, "-1": 0}, "capture_of_a_carrier": {"charge_before": -1, "captures": "hole", "zero_phonon_line_eV": 1.53, "relaxation_energy_eV": 0.52, "mean_phonon_energy_meV": 30, "huang_rhys_factor": null, "classical_barrier_to_nonradiative_capture_eV": 0.5, "emission_peak_if_radiative_eV": 1.01, "emission_width_at_300_K_eV": 0.41}}, "structure": {"cell": {"a": 6.506, "b": 10.755, "c": 12.64, "beta": 93.64}, "sites": [["P", "4e", 0.02, 0.1824, 0.1005], ["P", "4e", 0.3432, 0.7059, 0.8197], ["S", "4e", 0.0325, 0.6461, 0.8224], ["S", "4e", 0.0766, 0.2204, 0.9414], ["S", "4e", 0.1533, 0.6571, 0.1058], ["S", "4e", 0.2336, 0.0708, 0.1548], ["S", "4e", 0.2875, 0.6205, 0.3942], ["S", "4e", 0.404, 0.7404, 0.6605], ["S", "4e", 0.4476, 0.0969, 0.6187]], "relaxed_in": "r²SCAN+rVV10", "starting_structure": "a calculated one from the Materials Project"}, "ground_state": {"method": "r²SCAN+rVV10", "program": "our DFT code", "energy_above_hull_meV_per_atom": 0, "magnetic_order": "none"}, "notes_on_the_results": {"notes": ["From another starting structure this defect rearranged the whole cell, so a lower form exists, its energies are upper limits, and its levels may be wrong.", "Aligned by the mean electrostatic potential, HSE06's valence-band top lies 0.37 eV below r²SCAN+rVV10's, and its conduction-band bottom 0.34 eV above r²SCAN+rVV10's, whose gap is 2.26 eV with the supercell's settings. Unless it is said below, a deep level stays put while those edges move, so its depth changes by that edge's shift.", "At a charge of +1, one S atom nearby moves 1.9 Å, into the empty site, and then has 2 S at 2.06 Å, while one other S atom moves 1.0 Å away from the site, and 5 atoms have between them formed 3 S–S bonds of 2.07 Å. At a charge of 0, with one unpaired electron and 76% of the atoms' spin on two S, one S atom nearby moves 1.7 Å, into the empty site, and then has 2 S at 2.03 to 2.13 Å. At a charge of −1, one S atom nearby moves 1.6 Å, into the empty site, and then has 2 S at 1.99 to 2.14 Å.", "At a charge of −1 the defect can capture a hole from the valence-band top, which frees 1.53 eV. The atoms then move, by 11.5 amu^½ Å in mass-weighted distance, and give 0.52 eV to phonons, so the emission peaks at 1.01 eV. Of that relaxation, 0.05 eV is the correction for the cell's size, mostly for the ions' polarisation beyond it. The motion and its forces are only those within the cell. By the forces that set off that motion, the phonons' mean energy is 30 meV, and so the Huang–Rhys factor is 17. That makes the band 0.29 eV wide at half its height in the cold, and 0.41 eV at 300 K. The two states' parabolas cross 0.50 eV up, which is the classical barrier to capture without light. Any error in HSE06's gap passes into these energies. Stiff modes rule the phonons' mean energy, and far softer ones the atoms' motion, so that Huang–Rhys factor can't be trusted. In our tests in GaN, this method's emission peaks were 0.15 to 0.9 eV too low.", "With the Fermi level less than 0.15 eV below the conduction-band bottom its energy is below zero, so it would form until it had pushed the Fermi level back.", "Only the nearest neighbours are listed, so longer bonds may be left out. HSE06 often makes so wide a gap too narrow, by a few tenths of an eV or, in the widest, by over 2 eV, so levels may lie further from one edge or both than is given, and one just inside the true gap may be missed. The edges' error also passes into the formation energies of charged states, and of those with a shallow or localised carrier.", "The remark that a lower form exists rests on a run at a charge of −5, beyond the charges that were calculated here. So a further charge may be stable, but that doesn't show a lower form at any of these."], "on_the_method": {"known_error": "This sort of defect wasn't checked systematically, but donors' levels deeper than 0.1 eV were 0.4 eV from measured ones on average, and anion vacancies' 0.6 eV; formation energies were 0.5 eV off for Schottky and Frenkel pairs, nearly all in halides, and a like calculation of neutral oxygen vacancies was 0.8 eV off."}}, "run_times": {"this_property": ["Our DFT code, r²SCAN single point (36 atoms, 12 k-points): 14 s on 4 vCPUs (AMD EPYC).", "Our DFT code, r²SCAN single point (36 atoms, 54 k-points): 11 s on 16 vCPUs (AMD EPYC).", "Our DFT code, r²SCAN single point with band energies, 3 runs (36 atoms, 12 k-points): from 10 s (bands at 9 k-points) to 25 s (bands at 61 k-points) on 16 vCPUs (AMD EPYC), summing to 51 s.", "Our DFT code, HSE06 single point with band energies (36 atoms, 8 k-points, bands at 2 k-points): 2.9 min on 32 vCPUs (AMD EPYC).", "Our DFT code, r²SCAN single point with band energies (36 atoms, 24 k-points, bands at 4 k-points): 12 s on 16 vCPUs (AMD EPYC).", "Our DFT code, r²SCAN DFPT Γ-point phonons, permittivity and Born charges with their ground state (36 atoms, 24 k-points, further k-points of its own for the field's response): 3.0 min on 16 vCPUs (AMD EPYC).", "pydefect, finite-size charge corrections, 15 runs: 2 to 4 s each on 4 vCPUs (AMD EPYC), summing to 42 s.", "Its runs, timed or not, include those on the perfect crystal, and any on an element, but not those behind its hull of competing phases."]}}